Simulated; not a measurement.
{"formula": "SrCaB5O9Cl·H2O", "space_group": "P1", "property": "second-order optical susceptibility", "method": {"name": "r²SCAN perturbation theory to third order, for the electrons at low frequency with the ions held", "program": "The DFT code, with our own scripts for the figures over directions", "known_error": "In our tests on 17 crystals with gaps over 1.5 eV in r²SCAN, a main entry was typically 15% from the one measured with infrared light and at worst 3 times it, in NaNO₂, and small entries were far rougher."}, "notes": ["The response has local fields but no excitons, and keeps r²SCAN's own gap, which is about 6.1 eV on its k-mesh, though a mesh can miss the band edges.", "d is half of χ⁽²⁾, in Voigt's notation with x along a and y in the plane of a and b. Symmetry, and Kleinman's at low frequency, gives the entries that aren't listed, and all change sign in the inverted crystal.", "A powder's d is Kurtz and Perry's root mean square over orientations, which ignores phase matching. The largest d is a size, without its sign.", "Miller's ratio is the powder's d over the cube of the mean linear susceptibility.", "The groups that contain hydrogen are held in one orientation here. In a real crystal such groups often turn or are disordered, which can average their share of the effect away.", "The remaining notes are on the crystal's structure and ground state.", "The gap in r²SCAN is typically 20 to 30% too narrow, by our tests."], "caution": "The crystal's structure or ground state is in some doubt; see the notes after the results.", "values": {"powder_d_pm_per_V": 0.9, "largest_d_with_pump_and_harmonic_polarised_alike_pm_per_V": 1.39, "light_polarised_for_that_d": "at θ = 75° from z and φ = 106° from x", "d_pm_per_V": {"d22": -1.02, "d33": 0.94, "d11": -0.86, "d31": -0.72, "d13": 0.51, "d12": 0.49, "d32": -0.39, "d16": 0.33, "d23": 0.14, "d14": 0.09}, "refractive_indices_for_light_polarised": {"at θ = 46° from z and φ = −115° from x": 1.651, "at θ = 45° from z and φ = 77° from x": 1.654, "at θ = 84° from z and φ = −19° from x": 1.682}, "miller_ratio_pm_per_V": 0.164}, "structure": {"cell": {"a": 6.384, "b": 6.464, "c": 6.621, "alpha": 75.85, "beta": 60.99, "gamma": 60.75}, "sites": [["Sr", "1a", 0.0281, -0.0275, -0.0132], ["Ca", "1a", 0.8871, 0.4576, 0.4484], ["H", "1a", -0.1093, 0.5753, 0.9981], ["H", "1a", 0.1861, 0.4042, 0.9389], ["B", "1a", 0.3522, 0.9789, 0.3301], ["B", "1a", 0.3779, 0.5693, 0.439], ["B", "1a", 0.4911, 0.1296, 0.5397], ["B", "1a", 0.5918, 0.0258, 0.8785], ["B", "1a", 0.9554, 0.8992, 0.4814], ["O", "1a", 0.0365, 0.5427, 0.0333], ["O", "1a", 0.1063, 0.0323, 0.3193], ["O", "1a", 0.1312, 0.6404, 0.4551], ["O", "1a", 0.2855, 0.1394, 0.497], ["O", "1a", 0.3972, 0.109, 0.8036], ["O", "1a", 0.4733, 0.7298, 0.4053], ["O", "1a", 0.5402, 0.3427, 0.4697], ["O", "1a", 0.5494, 0.0113, 0.1018], ["O", "1a", 0.7475, 0.9305, 0.4293], ["O", "1a", 0.8524, 0.9661, 0.7203], ["Cl", "1a", 0.6253, 0.5113, 0.9138]], "relaxed_in": "r²SCAN", "starting_structure": "a calculated one from the Materials Project"}, "ground_state": {"method": "r²SCAN", "program": "dft", "energy_above_hull_meV_per_atom": 0, "magnetic_order": "none"}, "notes_on_the_results": {"notes": ["The remaining notes are on the crystal's structure and ground state.", "The crystal's relaxation moved far from the starting structure."]}, "run_times": {"this_property": ["r²SCAN DFPT Raman tensors and χ⁽²⁾ with their ground state (20 atoms, 3×3×3 k-mesh, further k-points of its own for the field's response): 73 s on 16 vCPUs (AMD EPYC)."]}}